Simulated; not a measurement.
{"formula": "La2Np2O9", "space_group": "P-1", "property": "magnetic ground state among collinear orders", "method": {"name": "r²SCAN+U (U = 1 eV on Np)", "program": "dft", "known_error": "Our tests don't give its error for the magnetic order of a compound of Np or Pu, and it can choose the wrong order, or give one to a crystal that really has none."}, "notes": ["The moments are spins alone, and a site's is that within a sphere whose radius is about 0.4 of its atom's shortest bond.", "A label such as Np1 counts that element's sites, in the structure's order.", "The values with spin–orbit coupling rest on a further run, with no atom moved and the spins started along c. All the others leave it out. A small change in an actinide's spin doesn't show that the coupling matters little.", "The moments on neptunium are the spins alone, without the orbital moment, which opposes the spin and is usually as large or larger. The real moments on neptunium, and their order, may be quite different, or they may vanish.", "With spin–orbit coupling a gap in r²SCAN+U is usually too narrow, so it needn't be nearer the real one than the gap without."], "caution": "Some of these results are doubtful; see the notes after them.", "values": {"magnetic_order": "ferrimagnetic", "kind_of_order_is_decided_in_this_method": true, "net_moment_μB_per_formula_unit": 0.0, "site_moments_μB": {"Np1": 1.02, "Np2": -0.89, "O1": -0.05, "O2": 0.04, "O3": 0.04, "O4": -0.05, "O8": -0.05, "O9": 0.05}, "with_spin_orbit": {"sizes_of_spin_moments_μB": {"Np": {"from": 0.81, "to": 0.94}}}, "without_it_on_the_same_k_points": {"sizes_of_spin_moments_μB": {"Np": {"from": 0.89, "to": 1.02}}}, "list_of_orders": [{"order": "spins opposed in all of the Np1–Np2 pairs at 3.84 Å, none at 3.95 Å, all at 4.02 Å, all of the Np2–Np2 pairs at 5.23 Å and none of the Np1–Np2 pairs at 5.25 Å", "energy_meV_per_magnetic_atom": -2.1}, {"order": "spins opposed in all of the Np1–Np2 pairs at 3.84 Å, none at 3.95 Å, all at 4.02 Å, none of the Np2–Np2 pairs at 5.23 Å and none of the Np1–Np2 pairs at 5.25 Å", "energy_meV_per_magnetic_atom": -2.0}, {"order": "spins opposed in all of the Np1–Np2 pairs at 3.84 Å, none at 3.95 Å, all at 4.02 Å, none of the Np2–Np2 pairs at 5.23 Å and all of the Np1–Np2 pairs at 5.25 Å", "energy_meV_per_magnetic_atom": -2.0}, {"order": "the ground state's order (spins opposed in all of the Np1–Np2 pairs at 3.84 Å, all at 3.95 Å, all at 4.02 Å, none of the Np2–Np2 pairs at 5.23 Å and all of the Np1–Np2 pairs at 5.25 Å)", "energy_meV_per_magnetic_atom": -1.6}, {"order": "parallel spins", "energy_meV_per_magnetic_atom": 0}]}, "structure": {"cell": {"a": 7.287, "b": 7.478, "c": 7.876, "alpha": 90.32, "beta": 116.38, "gamma": 94.6}, "sites": [["La", "2i", 0.1525, 0.3754, 0.2548], ["La", "2i", 0.1844, 0.1978, 0.7945], ["Np", "2i", 0.302, 0.7498, 0.7062], ["Np", "2i", 0.3197, 0.8343, 0.2184], ["O", "2i", 0.0029, 0.7867, 0.5521], ["O", "2i", 0.042, 0.6681, 0.0832], ["O", "2i", 0.1541, 0.003, 0.2385], ["O", "2i", 0.1801, 0.5244, 0.7646], ["O", "2i", 0.2666, 0.8973, 0.9285], ["O", "2i", 0.3205, 0.6524, 0.458], ["O", "2i", 0.3816, 0.0087, 0.6502], ["O", "2i", 0.3966, 0.2738, 0.1365], ["O", "2i", 0.4773, 0.6613, 0.1999]], "relaxed_in": "r²SCAN+U (U = 1 eV on Np)", "starting_structure": "a guess, made by putting other elements into another crystal's structure, and relaxing or resizing it with learned potentials"}, "ground_state": {"method": "r²SCAN+U", "program": "dft", "energy_above_hull_meV_per_atom": 0}, "notes_on_the_results": {"notes": ["By their coarse meshes of k-points, the list's energies can be several meV off.", "Spins are opposed in all of the Np1–Np2 pairs at 3.84 Å and in all at 3.95 Å.", "No state is clearly lower than this one, of those found from 35 collinear starts. The list's distances and energies, per Np, are from rougher runs with fewer k-points, on the structure relaxed from parallel spins. With the full k-points, and relaxed only where that promised a gain, this state lies 1.6 meV per Np below parallel spins. Relaxing this order promised next to no gain, so its structure is the one to which the parallel start relaxed. The list leaves out further states, from −1.7 up.", "The electrons with a U may settle in several states, and this is the lowest that a search found in this cell."]}}